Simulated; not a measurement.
{"formula": "Ru2RhGa3", "space_group": "P4/mmm", "property": "Bader charges", "method": {"name": "r²SCAN, with Bader's analysis of the density", "program": "our DFT code", "known_error": "In our tests on over 100 crystals, our DFT code's and VASP's mean charges of an element differed by 0.01 e in the median, and by about 0.3 e at most, in perchlorates, where our DFT code's match a calculation with all the electrons."}, "notes": ["Sites are numbered by element in the order of the structure's list, and are given only where an element's atoms differ by 0.05 e or more.", "A Bader charge is not an oxidation state: in a salt it's usually smaller, and in an alloy it also counts how the atoms share the space.", "Our own script averages the atoms' charges, and gives any maximum of the density on a bond between two like atoms of a non-metal or metalloid to those atoms.", "Electrons between the atoms, as in an electride, count as an atom's unless the density has a maximum there."], "caution": "The crystal's structure or ground state is in some doubt; see the notes after the results.", "structure": {"cell": {"a": 2.997, "c": 8.999}, "sites": [["Ru", "2g", 0, 0, 0.3329], ["Rh", "1a", 0, 0, 0], ["Ga", "1d", 0.5, 0.5, 0.5], ["Ga", "2h", 0.5, 0.5, 0.1706]], "relaxed_in": "r²SCAN", "starting_structure": "a calculated one from the Alexandria database"}, "values": {"mean_charges_e": {"Ru": -0.59, "Rh": -0.65, "Ga": 0.61}, "charges_of_unlike_sites_e": {"Ga1": 0.57, "Ga2": 0.63}, "mean_basin_volumes_Å3": {"Ru": 16.1, "Rh": 16.4, "Ga": 10.8}}, "ground_state": {"method": "r²SCAN", "program": "our DFT code", "energy_above_hull_meV_per_atom": 9, "magnetic_order": "none"}, "notes_on_the_results": {"notes": ["The remaining notes are on the crystal's structure and ground state.", "Another structure of this formula, one built by analogy with a form of LiRu₂Ga₃, in space group Cmmm, lies 8 meV per atom below the crystal."]}, "run_times": {"this_property": ["Our DFT code, r²SCAN single point with Bader charges (6 atoms, 1,152 k-points): 31 s on 4 vCPUs (Intel Xeon)."]}}